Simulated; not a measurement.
{"reaction": "Ti(NMe2)3(Me-amd) → Ti(NMe2)3 + Me-amd", "what": "Loss of Me-amd from (N,N'-dimethylacetamidinato)tris(dimethylamido)titanium as a radical, in the gas", "ligands": {"NMe2": "dimethylamido", "Me-amd": "N,N'-dimethylacetamidinato"}, "about": "Each species is calculated as one uncharged molecule in vacuum, in its lowest form found, whatever its form in a real solid, liquid or vapour. Molecules are chosen to fill series, and some have never been made.", "series": ["Loss of Me-amd from M(NMe2)3(Me-amd) as a radical, in the gas", "Loss of X from Ti(NMe2)3X as a radical, in the gas"], "method": {"program": "The DFT code, in Gaussian basis sets, with all electrons and scalar relativity (X2C).", "structures": "Shapes, conformers and spins were searched with the learned potential OrbMol-v2. The lowest few of each spin were then relaxed in PBE0-D3(BJ), which also gave the harmonic vibrations. That used x2c-TZVPPall on C and H, and the energies' basis on other atoms.", "energies": "Single points on those structures, each with a search for lower electronic states, in x2c-TZVPPall (quadruple zeta from K on) with added diffuse functions, and with no counterpoise correction. Open shells are unrestricted, and so is a singlet where that lowers it. Each species has the spin that is lowest in ωB97M-V, which is the main method. ωB97M(2) is a double hybrid. Its second-order term can fail badly for a partly filled d shell, above all in the first row.", "CCSD(T)": "On restricted Hartree–Fock orbitals, in x2c-TZVPPall, plus MP2's change on going to x2c-QZVPPall with added diffuse functions. Hf to Hg instead have cc-pwCVTZ-PP and cc-pwCVQZ-PP, with core potentials. The valence is correlated, with any shells just under it, and the rest is frozen. It isn't extrapolated to a complete basis. Where CCSD(T)'s reference wasn't Hartree–Fock's lowest determinant, both runs of MP2 kept that reference, by maximum overlap. ", "thermal_terms": "An ideal gas at 1 bar, of rigid rotors with PBE0-D3(BJ)'s unscaled harmonic vibrations. The entropy of modes under about 100 cm⁻¹ is damped by Grimme's formula. Only one conformer counts, so entropies and free energies of floppy molecules are rough. All the methods share these terms, and the spin–orbit shift.", "charges_and_bond_orders": "Intrinsic charges and spin populations come from the DFT code's own form of intrinsic atomic orbitals, and bond orders are Wiberg–Mayer indices in similar orbitals.", "spin_orbit_coupling": "Only degenerate radicals' first-order lowering is counted, from their PBE0 orbitals, or for a free atom from the DFT code's built-in PBE atom."}, "check_against_measurements": "This reaction counts as unchecked, as the check had too few cases like it. On 30 measured transition metals' bond enthalpies (nearly all to F, Cl or methyl, and none of them to Zr or Hf), ωB97M-V is off by a mean of 18 kJ/mol (4.8%), and passes the marks that were set beforehand.", "check_of_the_search": "Of 139 random reactions that were searched again, with 2.5 times the effort and other random starts, 0 of 263 species and 2 of 32 saddles came out over 4 kJ/mol lower. The largest fall in a barrier was 41 kJ/mol (13%). The reaction enthalpies moved by a mean of 0.1 kJ/mol (0.04%). That leaves out 1 whose repeat hadn't ended.", "doubts": ["Some of these results are doubtful; see the notes after them."], "products_less_reactants": {"enthalpy_at_298_K_kJ_per_mol": {"ωB97M-V": 363.2, "PBE0-D3(BJ)": 360.7, "r²SCAN-D4": 368.9, "ωB97M(2)": 395.0, "CCSD(T)": 401.9}, "agreement": "The 5 values agree on its sign. They span 41 kJ/mol, or 11% of ωB97M-V's.", "its_parts_kJ_per_mol": {"ωB97M-V electronic energy": 374.4, "spin–orbit shift": 0.0, "PBE0-D3(BJ) zero-point energy": -11.7, "heating to 298 K": 0.5}, "PBE0-D3(BJ)_entropy_at_298_K_J_per_mol_K": 197, "ωB97M-V_Gibbs_energy_at_1_bar_kJ_per_mol": {"298 K": 304, "500 K": 263, "700 K": 221}, "D3(BJ)_dispersion's_part_of_PBE0's_value_kJ_per_mol": 36.0}, "the_broken_bond_in_PBE0-D3(BJ)": {"ligand": "Me-amd", "binds": "by 2 of its 2 possible donor atoms", "distances_Å": {"Ti–N": [2.073, 2.217]}, "sum_of_those_bonds'_orders": 0.86, "ligand's_intrinsic_charge_e": -0.41, "ligand's_Bader_charge_e": -0.62, "electronic_energy_to_part_the_unrelaxed_fragments_kJ_per_mol": 454, "their_relaxation_afterwards_kJ_per_mol": {"the rest": -52, "the ligand": -30}}, "ceilings_on_the_rate": {"method": "A rough ceiling, as no path was searched: the equilibrium constant, times the rate at which the two products would rejoin if every collision of hard spheres 5 Å across did so, and at most kT/h. A barrier to rejoining, a change of spin or the need to line up makes the real rate lower, perhaps by powers of ten. It's the forward rate alone, in the high-pressure limit, so a small molecule at a reactor's pressure can be far slower, and a surface far faster. The rates aren't checked against measurements, and an error of 10 kJ/mol changes one 8-fold at 300 °C. The methods share their entropies, whose error can be tenfold too, and isn't in the spread.", "200 °C": {"log10_of_the_rate_per_s": {"ωB97M-V": -19.9, "PBE0-D3(BJ)": -19.6, "r²SCAN-D4": -20.5, "ωB97M(2)": -23.4, "CCSD(T)": -24.2}, "spread_across_methods_in_powers_of_ten": 4.5, "in_ωB97M-V": {"set_by": "the products' parting", "ΔH_kJ_per_mol": 361, "log10_of_the_prefactor_of_exp(−ΔH/RT)_per_s": 20.0}}, "300 °C": {"log10_of_the_rate_per_s": {"ωB97M-V": -12.9, "PBE0-D3(BJ)": -12.7, "r²SCAN-D4": -13.4, "ωB97M(2)": -15.8, "CCSD(T)": -16.4}, "spread_across_methods_in_powers_of_ten": 3.7, "in_ωB97M-V": {"set_by": "the products' parting", "ΔH_kJ_per_mol": 360, "log10_of_the_prefactor_of_exp(−ΔH/RT)_per_s": 19.9}}, "400 °C": {"log10_of_the_rate_per_s": {"ωB97M-V": -8.0, "PBE0-D3(BJ)": -7.8, "r²SCAN-D4": -8.4, "ωB97M(2)": -10.4, "CCSD(T)": -11.0}, "spread_across_methods_in_powers_of_ten": 3.2, "in_ωB97M-V": {"set_by": "the products' parting", "ΔH_kJ_per_mol": 359, "log10_of_the_prefactor_of_exp(−ΔH/RT)_per_s": 19.9}}}, "species": [{"species": "Ti(NMe2)3(Me-amd)", "name": "(N,N'-dimethylacetamidinato)tris(dimethylamido)titanium", "formula": "C10H27N5Ti", "spin": "singlet", "starts_relaxed": {"by the learned potential": 32, "by DFT, until clearly higher": 1}, "in_PBE0-D3(BJ)": {"bonds_to_the_centre": [{"ligand": "NMe2", "count": 2, "distances_Å": {"Ti–N": 1.922}, "bond_order": 0.93, "relaxed_force_constant_N_per_m": 271, "ligand's_intrinsic_charge_e": -0.34}, {"ligand": "NMe2", "count": 1, "distances_Å": {"Ti–N": 1.887}, "bond_order": 1.04, "relaxed_force_constant_N_per_m": 312, "ligand's_intrinsic_charge_e": -0.28}, {"ligand": "Me-amd", "count": 1, "binds": "by 2 of its 2 possible donor atoms", "distances_Å": {"Ti–N": [2.073, 2.217]}, "sum_of_those_bonds'_orders": 0.86, "ligand's_intrinsic_charge_e": -0.41}], "angles_degrees": {"N–Ti–N": [61, 92, 93, 97, 100, 101, 110, 116, 129, 154]}, "centre's_charge_e": {"intrinsic": 1.34, "Bader": 2.15}, "dipole_moment_D": 2.62, "highest_filled_level_eV": -5.4, "orbital_gap_eV": 5.0, "zero_point_energy_kJ_per_mol": 986.7, "entropy_at_298_K_J_per_mol_K": 682, "strongest_harmonic_infrared_bands_[cm⁻¹,km/mol]": [[994, 384], [1628, 287], [2960, 470], [2973, 233], [2990, 314]], "atoms_Å": "Ti 0.000 0.000 0.000; C 1.667 0.006 -2.358; N 1.685 0.075 -0.921; C 3.016 0.225 -0.409; H 2.240 -0.858 -2.727; H 2.104 0.902 -2.825; H 0.644 -0.094 -2.731; H 3.499 1.146 -0.774; H 3.663 -0.611 -0.718; H 3.006 0.256 0.680; C 0.918 1.356 2.338; N 0.576 0.069 1.796; C 0.705 -0.999 2.746; H 0.253 1.642 3.166; H 1.948 1.374 2.725; H 0.846 2.132 1.571; H 0.431 -1.950 2.288; H 1.736 -1.082 3.121; H 0.055 -0.844 3.620; C -1.855 -2.262 -0.754; N -0.531 -1.786 -0.446; C 0.440 -2.841 -0.605; H -2.580 -1.453 -0.688; H -1.901 -2.678 -1.772; H -2.163 -3.067 -0.069; H 0.433 -3.249 -1.627; H 1.446 -2.479 -0.393; H 0.229 -3.680 0.074; C -0.115 2.962 -1.425; N -0.663 1.790 -0.808; C -1.808 1.804 -0.124; C -2.596 3.055 0.098; N -2.097 0.622 0.359; C -3.125 0.404 1.333; H 0.883 2.730 -1.792; H -0.711 3.302 -2.282; H -0.021 3.810 -0.733; H -2.686 3.618 -0.831; H -2.078 3.696 0.816; H -3.590 2.843 0.486; H -2.872 0.824 2.315; H -3.263 -0.669 1.468; H -4.094 0.819 1.032"}}, {"species": "Ti(NMe2)3", "name": "tris(dimethylamido)titanium", "formula": "C6H18N3Ti", "spin": "doublet", "⟨S²⟩_in_ωB97M-V": 0.754, "starts_relaxed": {"by the learned potential": 32, "by DFT, until clearly higher": 1}, "in_PBE0-D3(BJ)": {"bonds_to_the_centre": [{"ligand": "NMe2", "count": 3, "distances_Å": {"Ti–N": 1.912}, "bond_order": 0.94, "relaxed_force_constant_N_per_m": 294, "ligand's_intrinsic_charge_e": -0.37}], "angles_degrees": {"N–Ti–N": [120]}, "centre's_charge_e": {"intrinsic": 1.12, "Bader": 1.73}, "centre's_intrinsic_spin_population": 1.11, "dipole_moment_D": 0.0, "highest_filled_level_eV": -4.65, "orbital_gap_eV": 4.0, "zero_point_energy_kJ_per_mol": 640.9, "entropy_at_298_K_J_per_mol_K": 517, "strongest_harmonic_infrared_bands_[cm⁻¹,km/mol]": [[599, 210], [991, 456], [1292, 172], [2966, 762], [3002, 274]], "atoms_Å": "Ti 0.000 0.000 0.000; C 2.470 1.646 0.042; N 1.031 1.610 0.056; C 0.455 2.928 0.118; H 2.889 0.636 0.031; H 2.859 2.181 -0.837; H 2.869 2.151 0.934; H 0.750 3.463 1.033; H -0.637 2.882 0.096; H 0.770 3.545 -0.736; C -2.789 -0.985 0.243; N -1.807 -0.005 0.630; C -2.342 0.972 1.542; H -2.372 -1.697 -0.473; H -3.659 -0.514 -0.237; H -3.162 -1.555 1.107; H -2.731 0.500 2.455; H -1.574 1.685 1.849; H -3.170 1.542 1.092; C 1.922 -1.640 -1.560; N 0.781 -1.607 -0.683; C 0.298 -2.927 -0.370; H 1.687 -2.147 -2.507; H 2.773 -2.170 -1.108; H 2.254 -0.629 -1.811; H -0.545 -2.882 0.324; H -0.036 -3.466 -1.269; H 1.077 -3.539 0.106"}}, {"species": "Me-amd", "name": "the neutral radical of the N,N'-dimethylacetamidinato ligand", "formula": "C4H9N2", "smiles": "C[N]C(C)=NC", "spin": "doublet", "⟨S²⟩_in_ωB97M-V": 0.786}], "notes_on_the_results": {"doubts": ["ωB97M-V's reaction energy is 39 kJ/mol below CCSD(T)'s 413 (both electronic), so the main value is unsure.", "The DFT code warned of Me-amd in CCSD(T) (reference not lowest), so that method's value is less sure."]}, "run_times": ["search over shapes, conformers and spins, with the learned potential OrbMol-v2, 3 runs (15 to 43 atoms): 58 to 778 s each on 4 vCPUs (AMD EPYC).", "PBE0-D3(BJ) relaxations and vibrations, in the DFT code, 2 runs (28 to 43 atoms): 239 to 852 s each on 16 vCPUs (AMD EPYC).", "single points in four functionals, with PBE0's charges and bond orders, in the DFT code, 2 runs (28 to 43 atoms): 211 to 469 s each on 16 vCPUs (AMD EPYC).", "PBE0-D3(BJ) relaxations and vibrations, in the DFT code (15 atoms): 69 s on 4 vCPUs (AMD EPYC).", "single points in four functionals, with PBE0's charges and bond orders, in the DFT code (15 atoms): 68 s on 4 vCPUs (AMD EPYC).", "CCSD(T) in a triple-zeta basis, and MP2 in a quadruple-zeta one, in the DFT code, 2 runs (28 to 43 atoms): 116 to 220 s each on one H200.", "CCSD(T) in a triple-zeta basis, and MP2 in a quadruple-zeta one, in the DFT code, 2 runs (15 atoms): 464 to 522 s each on 16 vCPUs (AMD EPYC).", "PBE0-D3(BJ) single points of the two unrelaxed fragments, in the DFT code (28 atoms): 26 s on 16 vCPUs (AMD EPYC)."]}